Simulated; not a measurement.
{"formula": "PbS", "space_group": "Fm-3m", "property": "relaxed structure and formation energy", "method": {"name": "r²SCAN+rVV10", "program": "dft", "known_error": "On compounds with a large volume per atom in our tests, it missed measured formation enthalpies by 0.06 eV per atom and volumes by 1.7% on average. Its competing phases and elements may have used one too. Put on one zero, their energies agreed within 0.13 meV per atom in nine of ten, but about one magnetic run in fifty ended in another state."}, "notes": ["A learned potential took the relaxation's first steps, and DFT finished it. No distortion of lower symmetry was looked for, except any that an order of spins or orbitals brings, so the crystal may be unstable against one.", "The values with spin–orbit coupling rest on a further run, with no atom moved. All the others leave it out. In our tests on four compounds of Pb, formation energies lay 0.12 eV per atom below measured enthalpies on average without the coupling, and 0.03 below with it.", "The hull is built from a list of measured and predicted phases of these elements, in the same method. Most of those were relaxed by a learned potential and then loosely by DFT, which in a few left the potential's cell as it was.", "Without spin–orbit coupling, which lowers free atoms of Tl, Pb, Bi and Po, the cohesive energy is too high.", "The formation energy is relative to fcc Pb and orthorhombic S₈.", "Its two gaps alone don't show whether spin–orbit coupling has inverted the bands.", "Without spin–orbit coupling, the gap in r²SCAN+rVV10 of a compound of Pb, Bi or Po can be far wider than the real one, as it is in PbTe and Bi₂Te₃.", "With spin–orbit coupling a gap in r²SCAN+rVV10 is usually too narrow, unless the bands are inverted, so it needn't be nearer the real one than the gap without."], "caution": "Some of these results are doubtful; see the notes after them.", "values": {"formation_energy_eV_per_atom": -0.671, "energy_above_hull_meV_per_atom": 0, "cohesive_energy_eV_per_atom": 3.76, "band_gap_eV": 0.58, "gap_is_direct": true, "least_direct_gap_eV": 0.58, "density_g_per_cm3": 7.58, "volume_Å3_per_atom": 26.22, "magnetic_order": "none", "formation_energy_with_spin_orbit_eV_per_atom": -0.551, "band_gap_with_spin_orbit_eV": 0.1, "least_direct_gap_with_spin_orbit_eV": 0.1, "dimensions_of_bonding": 3, "is_polar": false, "nearest_neighbours_Å": {"Pb–S": 2.97}, "neighbours": {"Pb": "6 S at 2.97 Å [PbS₆ octahedron]", "S": "6 Pb at 2.97 Å"}, "lowest_mixture_of_other_formulas": [{"formula": "PbS2", "space_group": "I4/mcm", "share_of_atoms": 0.75, "formation_energy_eV_per_atom": -0.421, "structure_is_from": "the Materials Project"}, {"formula": "Pb", "share_of_atoms": 0.25}], "energy_above_that_mixture_meV_per_atom": -356}, "measured": ["Measured at 250 K: a = 5.930 Å (Noda et al., Acta Crystallographica C, 1987; COD 9013402). The relaxed volume is 0.6% larger.", "The measured enthalpy of formation is −0.508 ± 0.023 eV per atom, at 298 K, by oxide melt solution calorimetry, taken here to be of the form with space group Fm-3m (Deore and Navrotsky, American Mineralogist, 2006).", "The measured band gap is 0.289 eV, at 4.2 K, by infrared absorption spectroscopy, on a natural sample, taken here to be of the form with space group Fm-3m (Lian, thesis, 2005).", "The measured distance between the levels that may invert is 0.289 eV, at 4.2 K, by infrared absorption, on a natural sample (Lian, thesis, 2005).", "The measured electron mass is 0.105 ± 0.015 mₑ, the longitudinal mass, at 4 K (quoted by Egerton, thesis, 1968).", "The measured hole mass is 0.075 ± 0.01 mₑ, the transverse mass, at 4 K (quoted by Egerton, thesis, 1968).", "The measured bulk modulus is 58.6 GPa (quoted by Schmitt, Treatise on Geophysics, 2015).", "Another published value of the bulk modulus is 51 GPa, by x-ray diffraction under pressure, on a powder (Knorr et al., arXiv:cond-mat/0210013, 2002).", "The measured isotropic shear modulus is 31.9 GPa (quoted by Schmitt, Treatise on Geophysics, 2015).", "The measured isotropic Poisson's ratio is 0.276 (quoted by Toher et al., arXiv:1611.05714, 2016).", "The measured hardness is 0.735 GPa, a mean Vickers hardness, by microindentation, on polished sections of the mineral (Young, thesis, 1961).", "The measured longitudinal speed of sound is 3.65 km/s, from the elastic moduli and density (assessed by Schmitt, Treatise on Geophysics, 2015).", "The measured transverse speed of sound is 2.05 km/s, from the shear modulus and density (assessed by Schmitt, Treatise on Geophysics, 2015).", "The measured pressure of the first change of structure is 2.5 GPa, to an orthorhombic phase, by x-ray diffraction, on a powder (Knorr et al., arXiv:cond-mat/0210013, 2002).", "The measured melting point is 1386 K (quoted by Mousatov and Hartnoll, arXiv:1908.04792, 2019).", "The measured heat capacity is 24.75 J/(K·mol of atoms), at 298 K (quoted by the CRC Handbook of Chemistry and Physics, 2000).", "The measured standard entropy is 45.85 J/(K·mol of atoms), at 298 K (assessed by Robie and Hemingway, U.S. Geological Survey Bulletin 2131, 1995).", "The measured thermal conductivity of the lattice is 2.48 W/(m K), at 300 K, by steady-state heat flow, on a piece of natural galena (Popov et al., Condensed Matter and Interphases, 2020).", "The measured highest zone-centre phonon that isn't an LO mode is 65 cm⁻¹, at 300 K (quoted by Zhang et al., Physical Review B, 2009).", "The measured static permittivity is 175, from measured optical phonon frequencies (quoted by Egerton, thesis, 1968).", "The measured electronic permittivity is 17.2 (quoted by Zhang et al., Physical Review B, 2009).", "The measured electron mobility is 560 cm²/(V s), at 295 K, by the Hall effect, on a single crystal (quoted by Egerton, thesis, 1968).", "The measured hole mobility is 610 cm²/(V s), at 295 K, by the Hall effect, on a single crystal (quoted by Egerton, thesis, 1968).", "The measured elastic constants are C₁₁ = 124 GPa and C₄₄ = 23 GPa, at 300 K (quoted by Zhang et al., Physical Review B, 2009).", "A measured enthalpy of formation is usually for about 298 K, and from the elements in their standard states. It includes zero-point motion and the heat that the compound and its elements take up from 0 K, which a calculated formation energy leaves out.", "A measured gap includes the effects of vibrations and of spin–orbit coupling, which usually narrow it, and an optical one is lower again by the exciton's binding. Where the gap is indirect, a value that isn't said to be direct or indirect may be the lowest direct gap.", "Measured: band gap 0.4 eV (bulk).", "Measured: band gap 0.41 eV (powder, diffuse reflectance).", "Measured: cohesive energy 574.2 kJ/mol (298.15 K, atomisation enthalpy at 298 K).", "Measured: cohesive energy 135.9 kcal/mol (NaCl type).", "Measured: cohesive energy 570 kJ/mol (heats of formation).", "Measured: density 7.6 g/cm³ (galena).", "Measured: density 7.5 g/cm³ (cubic, 299 K).", "Measured: density 7.6 g/cm³ (rock salt, 300 K).", "Measured: formation enthalpy -100.4 kJ/mol (298 K).", "Measured: formation enthalpy -100.4 kJ/mol, or -0.5203 eV/atom (298 K).", "Measured: smallest direct gap 0.41 eV (rocksalt, 300 K).", "Measured: smallest direct gap 0.41 eV (rocksalt, 300 K, direct).", "Measured: volume 25.98 Å³/atom (200 K, diffraction).", "Measured: volume 26.15 Å³/atom (diffraction).", "Measured: volume 26.06 Å³/atom (250 K, diffraction)."], "structure": {"cell": {"a": 5.941}, "sites": [["Pb", "4a", 0, 0, 0], ["S", "4b", 0.5, 0.5, 0.5]], "relaxed_in": "r²SCAN+rVV10", "before_relaxation": {"source": "a measured one from the Crystallography Open Database", "space_group": "Fm-3m", "cell": {"a": 5.93}, "sites": [["Pb", "4a", 0, 0, 0], ["S", "4b", 0.5, 0.5, 0.5]]}}, "notes_on_the_results": {"notes": ["With a gap as narrow as this crystal's, r²SCAN+rVV10 can put the wrong valley lowest, as it does in Ge.", "Through its 6 S, Pb shares edges with 12 Pb, and corners with 6 Pb (Pb–S–Pb 180°).", "No other structure of this formula was found to lie lower.", "The relaxed crystal is itself among the listed phases, and the Materials Project or the COD lists a sample in its space group.", "No moments survive from a start with parallel spins.", "The band gap is direct, at L."]}, "run_times": {"relaxation_and_ground_state": ["r²SCAN+rVV10 single point, 2 runs (2 atoms, 6×6×6 k-mesh): 3 s and 5 s (spin-polarised) on 4 vCPUs (Intel Xeon 6975P-C).", "r²SCAN+rVV10 relaxation, 2 runs (2 atoms): 5 s (7×7×7 k-mesh, 5 steps) and 5 s (9×9×9 k-mesh, 4 steps) on 4 vCPUs (Intel Xeon 6975P-C).", "r²SCAN+rVV10 single point with band energies, 2 runs (2 atoms, 432 k-points): 3 s (bands at 12 k-points) and 9 s (bands at 97 k-points) on 4 vCPUs.", "r²SCAN+rVV10+SOC single point with band energies, 2 runs (2 atoms, 6×6×6 k-mesh): 3 s (bands at 7 k-points) and 6 s (with a search for the band edges over many further k-points) on 4 vCPUs.", "Together these used 2.6 vCPU-minutes."]}}